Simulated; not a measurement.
{"formula": "Ba6PdAu", "space_group": "R-3", "property": "magnetic moments under pressure", "method": {"name": "r²SCAN, from cells of slightly less and more volume with the shape and atoms relaxed, at 0 K", "program": "dft", "known_error": "In our tests of r²SCAN on three strongly magnetic metals, the net moment's fall with pressure was within 12% of the measured one in two of them, but three times too small in YFe₂, and in 29 crystals whose d ln m/d ln V was 1 or more, another meta-GGA found no magnetic order in half, and typically differed by a factor of two in the rest."}, "notes": ["The values leave out spin–orbit coupling.", "The remaining notes are on the crystal's structure and ground state.", "r²SCAN can give a metal moments that are too large, or that the real one lacks, and can choose the wrong order."], "caution": "The crystal's structure or ground state is in some doubt; see the notes after the results.", "values": {"log_moment_slope_with_log_volume": -0.1, "hydrostatic_bulk_modulus_GPa": 13.0}, "structure": {"cell": {"a": 7.987, "c": 22.85}, "sites": [["Ba", "18f", 0.0067, 0.3269, 0.0819], ["Pd", "3a", 0, 0, 0], ["Au", "3b", 0, 0, 0.5]], "relaxed_in": "r²SCAN", "starting_structure": "a calculated one from the Open Quantum Materials Database"}, "ground_state": {"method": "r²SCAN", "program": "dft", "energy_above_hull_meV_per_atom": 5, "magnetic_order": "ferromagnetic", "kind_of_order_is_decided_in_this_method": false}, "notes_on_the_results": {"notes": ["With 2% less and more volume (steps of 0.02 in ln V), and the shape and atoms relaxed, in the same magnetic order, the pressure changes by +0.27 and −0.25 GPa, which is a bulk modulus of 13.0 GPa. Each 1% of volume changes a by 0.37% and c by 0.26%.", "The integral of the spin density's size, which is 0.27 μB per atom, changes by +0.03% when squeezed and by −0.38% when stretched, so d ln m/d ln V is −0.10. The net moment changes by +0.043 and −0.044 μB per formula unit.", "The remaining notes are on the crystal's structure and ground state.", "The magnetic order is undecided, since no order with opposed spins was tried."]}, "run_times": {"this_property": ["r²SCAN relaxation in a fixed cell, 5 runs (8 atoms, 245 k-points, spin-polarised): from 30 s (1 step) to 62 s (2 steps) on 16 vCPUs (AMD EPYC), summing to 3.8 min."]}}